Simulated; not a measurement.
{"what": "The passage of one Pb atom through monolayer 1T-PtSe₂ with no defect.", "series": ["Metals through monolayer 1T-PtSe₂ with no defect (the metal changes)", "Pb through openings in monolayer 1T-PtSe₂ (the opening changes)", "Pb through sheets with no defect (the sheet changes)"], "method": "Plane-wave PAW DFT in our DFT code, with a smooth cutoff about 570 eV, Gaussian smearing of 0.01 eV, a dipole correction and a search for lower electronic states at each minimum and top. Structures, and every value that names no other method, are from r²SCAN+rVV10 on Γ alone, at its own lattice constant. The values of HSE06+rVV10, rev-vdW-DF2, RPBE are single points at those structures, and not their own minima or saddles. HSE06's rVV10 has our DFT code's own fitted damping. RPBE has no dispersion. Each value under energies includes the change that r²SCAN+rVV10 gave on a Γ-centred 3×3 k-mesh. The periodic cell is neutral, with one guest, and the sheet free-standing, with no substrate, metal film or field. Energies are static, with no zero-point or thermal terms, and with collinear spin and no spin–orbit coupling.", "search": "The learned potential PET-MAD-S 1.6 proposed the structures: it dropped the atom on up to ten spots of each face (or of one, where they're alike) and put it at 16 random places in the sheet, all within 2.4 Å of the cell's middle, and relaxed 8 ways through, of which 3 had their minima relaxed in DFT. The minima and tops given here were then relaxed in r²SCAN+rVV10, with every atom free and the cell fixed, the tops by a climbing elastic band. The atom was also dropped on any of the usual sites that those lacked in r²SCAN+rVV10 itself. The path is the lowest over all those hops, which may be joined through copies by symmetry. Hops that looked far lower than the highest weren't climbed. No path was tried on which the atom stays behind in place of one of the sheet's, so a lower route may exist.", "lab_check": "The barriers are unchecked, as we found no measured one for a metal's passage through a known opening. Against related measurements, mostly on supported sheets or bulk crystals, r²SCAN+rVV10 missed two of our marks. Taking a top under the free atom's energy plus 0.3 eV as passable, it gave 4 of 5 reported outcomes (3 of them inferred with DFT's help), but not the only one that was blocked, Au at bilayer silica. For K on graphene it gave a binding 46% (0.46 eV) stronger, and a height just over 7% lower, than those on graphite, against marks of 25% and 7%. It met our marks on 6 bond lengths in graphene's holes (1.2% off on average; 4 are EXAFS fits of N-doped carbon powders) and on adatoms' sites and magnetism (5 of 6 right, but not Co's site).", "known_errors": "The search can miss a lower path or minimum. A second one, with other random starts and twice the effort, moved 5 of 58 random cases' barriers by over 0.1 eV: one down by 0.4 eV (53%), and four up by 8 to 14%. Another learned potential led DFT to a barrier over 0.1 eV lower in 2 of 27 (by 4 to 5%), and to such a deeper minimum in 1 of 28 (by 7% of its binding). Cells about twice as large moved 10 barriers by 0.05 eV on average (1.5% of their mean, but 45% of the smallest), and their binding energies by up to 7%, though the cases that depend most on the k-mesh weren't among them. In 4 cases VASP, on the same structures, differed by up to 0.02 eV in the barrier (at most 8%) and up to 0.13 eV in the binding energy (29% of that one).", "definitions": "A minimum counts if the guest has pulled none of the sheet's atoms from its place, or else only where no other was found. A landing is the lowest such one that an atom dropped from that side relaxed into, which can lie within the sheet, or at which the proposed paths stopped at over 1.8 Å from the middle on that side, if the way from there has the same top. A barrier is the path's top over that landing, so it leaves out the energy to get away again afterwards. The binding energy is the free atom's and the empty sheet's, less that of the deepest minimum that counts, which needn't lie on the path. A height is over the sheet's middle plane, as that lies about the atom. The solid metal is fcc Pb.", "doubts": ["Some of these results are doubtful; see the notes after them."], "empty_sheet": {"cell": "Pt16Se32", "unstrained_lattice_constant_A": 3.684, "faces_are_alike": true, "widest_straight_channel_radius_to_the_nuclei_A": 1.22, "cell_moment_muB": {"r²SCAN+rVV10": 0.0, "HSE06+rVV10": 0.0, "rev-vdW-DF2": 0.0, "RPBE": 0.0}, "highest_filled_and_lowest_empty_level_from_the_upper_vacuum_eV": {"r²SCAN+rVV10": [-5.87, -4.3], "HSE06+rVV10": [-6.06, -4.14]}}, "free_atom_moment_muB": {"r²SCAN+rVV10": 2.0, "HSE06+rVV10": 2.0, "rev-vdW-DF2": 2.0, "RPBE": 2.0}, "energies": {"barrier_from_above_eV": {"r²SCAN+rVV10": 2.66, "HSE06+rVV10": 2.83, "rev-vdW-DF2": 2.32, "RPBE": 2.15}, "binding_energy_eV": {"r²SCAN+rVV10": 1.79, "HSE06+rVV10": 1.98, "rev-vdW-DF2": 1.85, "RPBE": 1.1}, "top_over_the_free_atom_eV": {"r²SCAN+rVV10": 1.12, "HSE06+rVV10": 1.28, "rev-vdW-DF2": 0.67, "RPBE": 1.15}, "top_over_the_deepest_minimum_eV": {"r²SCAN+rVV10": 2.91, "HSE06+rVV10": 3.26, "rev-vdW-DF2": 2.52, "RPBE": 2.25}, "deepest_minimum_over_the_solid_metal_eV": {"r²SCAN+rVV10": 1.31}, "top_over_the_solid_metal_eV": {"r²SCAN+rVV10": 4.22}}, "agreement": {"barrier_from_above": "The 4 functionals span 0.68 eV (26% of r²SCAN+rVV10's value), and agree on the sign.", "binding_energy": "The 4 functionals span 0.88 eV (49% of r²SCAN+rVV10's value), and agree on the sign.", "top_over_the_free_atom": "The 4 functionals span 0.61 eV (54% of r²SCAN+rVV10's value), and agree on the sign."}, "rates": {"about": "log₁₀ of the passages a second of an atom at the upper landing, by Arrhenius's law with an assumed, and not calculated, attempt frequency of 10¹³ per second. It leaves out getting away on the far side, and the atom's leaving by easier ways.", "at_100_C": {"r²SCAN+rVV10": -22.9, "HSE06+rVV10": -25.2, "rev-vdW-DF2": -18.3, "RPBE": -16.0, "spread_in_decades": 9.2}, "at_400_C": {"r²SCAN+rVV10": -6.9, "HSE06+rVV10": -8.2, "rev-vdW-DF2": -4.4, "RPBE": -3.1, "spread_in_decades": 5.1}}, "landing_from_above": {"height_A": 3.33, "nearest_neighbours_A": {"Se": [2.86, 2.86, 2.86]}, "guest_hirshfeld_moment_muB": 0.0, "guest_bader_charge_e": 0.76, "largest_move_of_a_sheet_atom_A": 0.13, "cell_moment_muB": {"r²SCAN+rVV10": 0.0, "HSE06+rVV10": 0.0, "rev-vdW-DF2": 0.0, "RPBE": 0.0}, "highest_filled_and_lowest_empty_level_from_the_upper_vacuum_eV": {"r²SCAN+rVV10": [-4.62, -4.15], "HSE06+rVV10": [-4.74, -4.04]}}, "deepest_minimum": {"height_A": 2.72, "nearest_neighbours_A": {"Se": [2.76, 2.88, 2.88], "Pt": [2.83]}, "guest_hirshfeld_moment_muB": 0.0, "guest_bader_charge_e": 0.82, "sheet_bonds_opened": ["Pt–Se from 2.51 to 3.55 Å"], "largest_move_of_a_sheet_atom_A": 0.91, "cell_moment_muB": {"r²SCAN+rVV10": 0.0, "HSE06+rVV10": 0.0, "rev-vdW-DF2": 0.0, "RPBE": 0.0}, "highest_filled_and_lowest_empty_level_from_the_upper_vacuum_eV": {"r²SCAN+rVV10": [-4.85, -4.3], "HSE06+rVV10": [-5.1, -4.16]}}, "top_of_the_path": {"height_A": 0.04, "nearest_neighbours_A": {"Pt": [2.6, 2.91, 2.92], "Se": [2.7, 2.71]}, "guest_hirshfeld_moment_muB": 0.0, "guest_bader_charge_e": 0.89, "sheet_bonds_opened": ["Pt–Se from 2.51 to 4.52 Å", "Pt–Se from 2.51 to 5.72 Å", "Pt–Se from 2.51 to 4.62 Å", "Pt–Se from 2.51 to 4.53 Å", "Pt–Se from 2.51 to 3.42 Å"], "sheet_bonds_made": ["Se–Se from 3.69 to 2.51 Å"], "largest_move_of_a_sheet_atom_A": 2.97, "cell_moment_muB": {"r²SCAN+rVV10": 0.0, "HSE06+rVV10": 0.0, "rev-vdW-DF2": 0.0, "RPBE": 0.0}, "highest_filled_and_lowest_empty_level_from_the_upper_vacuum_eV": {"r²SCAN+rVV10": [-5.39, -5.04], "HSE06+rVV10": [-5.59, -4.96]}, "energy_of_bending_the_sheet_alone_eV": 6.55}, "path": {"about": "From above to below, in r²SCAN+rVV10, without the finer mesh. Energies count from the landing from above, and the images' include the smearing's entropy.", "steps": [{"minimum_eV": 0.0, "height_A": 3.33, "nearest_neighbours_A": {"Se": [2.86, 2.86, 2.86]}}, {"hop": "not climbed, as it looked far lower than the highest"}, {"minimum_eV": 0.12, "height_A": 3.18, "nearest_neighbours_A": {"Se": [2.85, 2.85, 2.85], "Pt": [3.17]}}, {"hop": "climbed", "top_eV": 1.94, "images_height_A": [3.18, 2.8, 2.66, 2.4, 2.32, 2.02, 1.64, 1.61, 1.47], "images_eV": [0.12, -0.06, 0.0, 0.47, 0.66, 0.79, 1.06, 1.94, 1.58], "images_cell_moment_muB": [2.0, 0.0, 0.0, 0.0, 0.0, 0.0, 0.0, 0.0, 0.0], "its_dips_relaxed": [{"minimum_eV": -0.11, "height_A": 2.72, "nearest_neighbours_A": {"Se": [2.76, 2.88, 2.88], "Pt": [2.83]}}]}, {"minimum_eV": 1.58, "height_A": 1.47, "nearest_neighbours_A": {"Se": [2.59], "Pt": [2.72, 2.74, 2.74]}}, {"hop": "climbed", "top_eV": 2.59, "images_height_A": [1.47, 0.92, 0.13, 0.04, -0.34, -0.7, -1.04, -1.05, -0.98], "images_eV": [1.58, 1.9, 1.77, 2.59, 2.35, 2.17, 1.92, 1.26, 0.6], "images_cell_moment_muB": [0, 0, 0, 0, 0, 0, 0, 0, 0], "its_dips_relaxed": [{"minimum_eV": 1.7, "height_A": 0.44, "nearest_neighbours_A": {"Pt": [2.63, 2.78, 2.78], "Se": [2.83]}}]}, {"minimum_eV": 0.6, "height_A": -0.98, "nearest_neighbours_A": {"Pt": [2.57], "Se": [2.62, 2.62, 2.62]}}, {"hop": "climbed", "top_eV": 0.91, "images_height_A": [-0.98, -2.19, -2.84, -2.77, -2.91, -3.18], "images_eV": [0.6, 0.91, 0.4, 0.09, 0.04, 0.12], "images_cell_moment_muB": [0.0, 0.0, 0.0, 0.0, 0.0, 2.0], "its_dips_relaxed": [{"minimum_eV": -0.11, "height_A": -2.72, "nearest_neighbours_A": {"Se": [2.76, 2.88, 2.88], "Pt": [2.83]}}]}, {"minimum_eV": 0.12, "height_A": -3.18, "nearest_neighbours_A": {"Se": [2.85, 2.85, 2.85], "Pt": [3.17]}}, {"hop": "not climbed, as it looked far lower than the highest"}, {"minimum_eV": 0.0, "height_A": -3.33, "nearest_neighbours_A": {"Se": [2.86, 2.86, 2.86]}}], "higher_paths_tops_eV": [2.74, 3.4]}, "structures": {"about": "Cartesian positions in Å, from r²SCAN+rVV10, of the guest and of 24 of the sheet's atoms about its way.", "cell": [[14.737, 0.0, 0.0], [-7.368, 12.763, 0.0], [0.0, 0.0, 17.0]], "empty": ["Pt -0.92 1.60 0.00", "Se 0.92 0.53 1.33", "Se -0.92 -0.53 -1.33", "Se -0.92 3.72 1.33", "Se -2.76 2.66 -1.33", "Pt 2.76 -4.79 0.00", "Pt 0.92 -1.60 0.00", "Se 2.76 -2.66 1.33", "Se 0.92 -3.72 -1.33", "Pt 2.76 1.60 0.00", "Se 4.61 0.53 1.33", "Se 2.76 -0.53 -1.32", "Pt 0.92 4.79 0.00", "Se 2.76 3.72 1.33", "Se 0.92 2.66 -1.33", "Pt 4.61 -1.60 0.00", "Se 4.60 -3.72 -1.33", "Pt 6.45 1.60 0.00", "Se 6.45 -0.53 -1.32", "Se 4.61 2.66 -1.33", "Se -2.76 0.53 1.33", "Pt -0.92 -4.79 0.00", "Pt -2.76 -1.60 0.00", "Se -0.92 -2.66 1.33"], "landing_from_above": ["Pb -0.92 -0.53 3.35", "Pt -0.92 1.60 0.02", "Se 0.88 0.50 1.39", "Se -0.92 -0.53 -1.32", "Se -0.92 3.73 1.34", "Se -2.75 2.65 -1.32", "Pt 2.76 -4.79 0.00", "Pt 0.93 -1.60 0.02", "Se 2.77 -2.66 1.34", "Se 0.92 -3.71 -1.32", "Pt 2.79 1.61 -0.04", "Se 4.60 0.55 1.31", "Se 2.75 -0.54 -1.32", "Pt 0.92 4.79 0.00", "Se 2.77 3.71 1.31", "Se 0.90 2.65 -1.32", "Pt 4.61 -1.59 0.00", "Se 4.61 -3.72 -1.32", "Pt 6.45 1.60 0.00", "Se 6.45 -0.53 -1.32", "Se 4.70 2.72 -1.38", "Se -2.72 0.50 1.39", "Pt -0.92 -4.82 -0.04", "Pt -2.77 -1.60 0.02", "Se -0.92 -2.61 1.39"], "deepest_minimum": ["Pb 0.92 -1.26 2.82", "Pt -0.92 1.66 0.13", "Se 0.92 1.31 1.80", "Se -0.81 -0.50 -1.14", "Se -0.95 3.84 1.37", "Se -2.72 2.59 -1.32", "Pt 2.76 -4.86 -0.07", "Pt 0.92 -1.77 0.04", "Se 2.85 -2.78 1.33", "Se 0.92 -4.01 -1.54", "Pt 2.76 1.66 0.13", "Se 4.62 0.53 1.37", "Se 2.66 -0.50 -1.14", "Pt 0.92 4.83 0.01", "Se 2.79 3.84 1.37", "Se 0.92 2.68 -1.23", "Pt 4.60 -1.58 0.01", "Se 4.59 -3.71 -1.36", "Pt 6.44 1.58 -0.01", "Se 6.42 -0.54 -1.33", "Se 4.56 2.59 -1.32", "Se -2.78 0.53 1.37", "Pt -0.92 -4.86 -0.07", "Pt -2.76 -1.58 0.01", "Se -1.01 -2.78 1.33"], "top_of_the_path": ["Pb 1.88 1.03 -0.10", "Pt -0.97 1.56 -0.31", "Se 1.50 2.67 3.31", "Se -0.97 -0.61 -1.59", "Se -0.94 3.57 1.19", "Se -2.88 2.67 -1.49", "Pt 2.72 -4.86 -0.12", "Pt 0.90 -1.71 -0.31", "Se 2.66 -2.69 1.15", "Se 0.87 -3.94 -1.51", "Pt 3.26 1.92 1.91", "Se 4.93 0.21 1.59", "Se 2.85 -0.90 -1.72", "Pt 0.86 4.78 -0.05", "Se 2.60 4.26 1.73", "Se 0.70 2.87 -1.70", "Pt 4.59 -1.69 -0.08", "Se 4.57 -3.80 -1.45", "Pt 6.43 1.50 0.06", "Se 6.43 -0.57 -1.34", "Se 4.55 2.59 -1.19", "Se -2.66 0.49 1.14", "Pt -0.94 -4.83 -0.07", "Pt -2.77 -1.64 -0.15", "Se -0.88 -2.61 1.15"]}, "notes_on_the_results": {"doubts": ["The finer k-mesh moved r²SCAN+rVV10's binding energy from 2.06 to 1.79 eV, so it probably depends on the cell's size too."]}, "run_times": ["relaxation with r²SCAN+rVV10 in our DFT code (3 atoms): 9 s on 8 vCPUs (AMD EPYC).", "starting structures, relaxed by the learned potential PET-MAD-S 1.6 (48 atoms): 30 s on 4 vCPUs (AMD EPYC).", "r²SCAN+rVV10 relaxations in our DFT code, with searches for lower electronic states, 18 runs (48 to 49 atoms): 60 to 1,465 s each on 16 vCPUs (AMD EPYC, AMD EPYC 9755, Intel Xeon).", "a search for resting places and paths, by the learned potential PET-MAD-S 1.6 (49 atoms): 826 s on 8 vCPUs (AMD EPYC).", "r²SCAN+rVV10 climbing elastic band in our DFT code, with a search for lower electronic states at its top, 6 runs (49 atoms): 1,113 to 5,913 s each on 16 vCPUs (AMD EPYC, Intel Xeon).", "single points in our DFT code, with searches for lower electronic states, by r²SCAN+rVV10, rev-vdW-DF2, RPBE, 5 runs (1 to 49 atoms): 315 to 4,610 s each on 16 vCPUs (AMD EPYC, Intel Xeon).", "HSE06+rVV10 single point in our DFT code, started from r²SCAN+rVV10's, with searches for lower electronic states, 5 runs (1 to 49 atoms): 31 to 60 s each on one H100.", "single points in our DFT code, with searches for lower electronic states, by r²SCAN+rVV10 (48 atoms): 605 s on 16 vCPUs (Intel Xeon).", "r²SCAN+rVV10 relaxation of the solid metal in our DFT code (1 atoms): 24 s on 8 vCPUs (AMD EPYC 9755)."]}